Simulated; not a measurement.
{"formula": "LiNb10O18", "space_group": "P2_1/c", "property": "orbital make-up of the electronic states", "method": {"name": "r²SCAN, with Löwdin's projections of the states", "program": "our DFT code", "known_error": "In our tests on 61 crystals, our DFT code and VASP agreed within 0.05 eV on a centre and 1 point on a share nine times in ten, but another choice of orbitals often changes a share by 10 to 60% of itself, and typically moves a centre by 0.1 eV, or by 0.3 for an early metal's d and 0.7 for a metal's p."}, "notes": ["Our DFT code projects the states on free atoms' orbitals, made orthogonal by Löwdin's method, and our own script averages over energy, so counts and shares are approximate.", "A shell's centre is the mean energy of the middle 80% of its filled states, over all its element's atoms, and its marks are the means around their 10% and 90% points. Its count includes its share of the bonds, so a formally empty shell has one too.", "What a shell has below the lowest energy that is counted, as in the 2s bands of N, O and F, is left out, so its count can be short.", "Energies are from the Fermi level, and states are counted down to −12 eV. A shell may have gaps between its marks, so its centre is a mean and needn't be a level. Weight in a distant band can pull a mark far out, and the centre too.", "Densities of states are of both spins, and are converged to about 5%, except beside narrow peaks and in dips. Those at the Fermi level are averaged over about 0.1 eV, so beside a steep edge they take in its tail.", "The rest of the states lies in shells that aren't named, such as most elements' outer s, or in no orbital, as between the atoms. Most metals' empty p shells aren't projected on, so their neighbours' counts and shares take in part of that weight."], "caution": "The crystal's structure or ground state is in some doubt; see the notes after the results.", "values": {"filled_shells": {"Nb 4d": {"electrons_per_atom": 3.0, "centre_eV": -4.7, "lower_mark_eV": -8.1, "upper_mark_eV": -1.0}, "O 2p": {"electrons_per_atom": 4.9, "centre_eV": -5.83, "lower_mark_eV": -7.9, "upper_mark_eV": -4.1}}, "states_at_the_fermi_level_per_eV_per_atom": 0.23, "mean_states_per_eV_per_atom_in_ranges_from_the_fermi_level": {"−1.5 to 0 eV": 0.22, "−0.3 to 0 eV": 0.11, "0 to 0.3 eV": 0.3, "0 to 1.5 eV": 0.5}, "shares_at_the_fermi_level_percent": {"Nb 4d": 86, "O 2p": 12, "the rest": 2}, "states_at_the_fermi_level_per_eV_per_atom_of_its_element": {"Nb 4d": 0.57, "O 2p": 0.042}}, "structure": {"cell": {"a": 7.895, "b": 9.393, "c": 10.229, "beta": 110.25}, "sites": [["Li", "2a", 0, 0, 0], ["Nb", "4e", 0.0065, 0.1154, 0.6704], ["Nb", "4e", 0.1762, 0.6259, 0.1252], ["Nb", "4e", 0.1979, 0.1251, 0.4823], ["Nb", "4e", 0.3927, 0.1104, 0.2695], ["Nb", "4e", 0.3856, 0.6388, 0.4414], ["O", "4e", 0.0118, 0.2391, 0.85], ["O", "4e", 0.1913, 0.7449, 0.4637], ["O", "4e", 0.2012, 0.0021, 0.3001], ["O", "4e", 0.1947, 0.5145, 0.3062], ["O", "4e", 0.2038, 0.2461, 0.1455], ["O", "4e", 0.4102, 0.0087, 0.0916], ["O", "4e", 0.3975, 0.5034, 0.1114], ["O", "4e", 0.4126, 0.7292, 0.2793], ["O", "4e", 0.4218, 0.2377, 0.4291]], "relaxed_in": "r²SCAN", "starting_structure": "a calculated one from the Materials Project"}, "ground_state": {"method": "r²SCAN", "program": "our DFT code", "energy_above_hull_meV_per_atom": 32, "magnetic_order": "none", "kind_of_order_is_decided_in_this_method": false}, "notes_on_the_results": {"notes": ["Within 1.5 eV of the Fermi level the density of states, per eV and atom and averaged over about 0.1 eV, is highest (0.77) at +1.05 eV. Unaveraged, it is under 0.002, as in a gap or a very light band, from about −0.68 to −0.28 eV.", "The remaining notes are on the crystal's structure and ground state.", "The magnetic order is undecided, since the lowest states are too close to rank with confidence.", "The ground state's Fermi level lies about 0.3 eV above a gap of about 0.4 eV, with 2 electrons between them for every 58 atoms."]}, "run_times": {"this_property": ["Our DFT code, r²SCAN single point with density of states (58 atoms, 80 k-points, 441-point k-mesh for the density of states): 6.5 min on 16 vCPUs (AMD EPYC)."]}}